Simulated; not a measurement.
{"formula": "Ba2ScTaO6", "space_group": "Fm-3m", "property": "vacancy", "of": {"defect": "Ba vacancy", "charge": 0}, "method": {"name": "r²SCAN supercell, relaxed in a fixed cell", "program": "dft", "known_error": "In 25 pure metals the vacancy's energy was 0.3 eV from the measured one on average and up to 1.1 eV off, and five vacancies other than O's in compounds with a gap were 0.2 to 1.1 eV too low; no alloy or metallic compound was checked, and of magnetic compounds only two oxides, whose O vacancies were 0.3 and 0.9 eV too high."}, "notes": ["It is in a supercell of 60 atoms that repeats every 10.1 Å.", "In the compound the chemical potential of Ba is at most its element's, and wherever it is lower, the vacancy costs less by as much.", "Only the neutral defect was calculated, though in a crystal with a gap a charged one may cost less.", "The values leave out spin–orbit coupling.", "The remaining notes are on the crystal's structure and ground state.", "In a wide-gap oxide of Ti, V, Nb, Ta, Mo or W, the gap in r²SCAN is typically 0 to 15% below the measured edge of absorption, by our tests."], "caution": "Some of these results are doubtful; see the notes after them.", "values": {"formation_energy_with_its_atom_put_in_its_element_eV": 9.67, "the_same_with_no_atom_moved_eV": 10.48, "element_as": "bcc Ba (space group Im-3m)", "change_of_net_moment_muB": 1.9}, "structure": {"cell": {"a": 8.237}, "sites": [["Ba", "8c", 0.25, 0.25, 0.25], ["Sc", "4a", 0, 0, 0], ["Ta", "4b", 0.5, 0.5, 0.5], ["O", "24e", 0.2574, 0, 0]], "relaxed_in": "r²SCAN", "starting_structure": "a calculated one from the Materials Project"}, "ground_state": {"method": "r²SCAN", "program": "dft", "energy_above_hull_meV_per_atom": 0, "magnetic_order": "none"}, "notes_on_the_results": {"notes": ["Relaxing moves the nearest atoms: 12 O by 0.08 Å outwards.", "The crystal's gap in r²SCAN is 3.63 eV, and the vacancy leaves 2.0 holes in the valence band or near it. Electrons or holes crowd the band of so small a cell, and an estimate of that, 0.05 eV, has been taken off the energy.", "Many real oxides, nitrides and halides trap a hole on one or two anions beside a cation's vacancy, and a functional without exact exchange tends to spread it. So such a vacancy's empty levels may lie much deeper in the gap, and nothing here shows that it is a shallow acceptor.", "A learned potential (PET-OMat) gave DFT its first guess, and found no other low minimum by pushing the atoms around this vacancy. Two further starting structures for DFT had a new bond between two of the vacancy's anions. Those gave no clearly lower form. Also relaxed: the same site from a starting structure with bonded anions, 0.72 eV higher (its largest move is O's 1.40 Å and its shortest new contact is O–O at 1.49 Å); the same site from a starting structure with bonded anions, 0.95 eV higher (its largest move is O's 1.55 Å and its shortest new contact is O–O at 1.49 Å)."]}, "run_times": {"this_property": ["The learned potential PET-OMat, relaxations of a supercell with a vacancy (59 atoms, 1 defect position): 41 s on 16 vCPUs (AMD EPYC).", "r²SCAN relaxation in a fixed cell, 5 runs (8 k-points): from 20 s (60 atoms, 5 steps) to 64 s (59 atoms, 9 steps) on 16 vCPUs (Intel Xeon), summing to 3.7 min.", "r²SCAN single point, 10 runs (59 atoms, spin-polarised): from 16 s (8 k-points) to 54 s (3×3×3 k-mesh) on 16 vCPUs, summing to 5.1 min.", "r²SCAN single point, 2 runs (10 atoms): 7 s (48 k-points) and 26 s (162 k-points) on 4 vCPUs (Intel Xeon).", "Together these used 2.6 vCPU-hours.", "Its runs, timed or not, include those on the perfect crystal, but not any shared ones behind its element's energy."]}}